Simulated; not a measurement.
{"formula": "La3CoGa5", "space_group": "P-62m", "property": "orbital make-up of the electronic states", "method": {"name": "r²SCAN, with Löwdin's projections of the states", "program": "our DFT code", "known_error": "In our tests on 61 crystals, our DFT code and VASP agreed within 0.05 eV on a centre and 1 point on a share nine times in ten, but another choice of orbitals often changes a share by 10 to 60% of itself, and typically moves a centre by 0.1 eV, or by 0.3 for an early metal's d and 0.7 for a metal's p."}, "notes": ["Our DFT code projects the states on free atoms' orbitals, made orthogonal by Löwdin's method, and our own script averages over energy, so counts and shares are approximate.", "A shell's centre is the mean energy of the middle 80% of its filled states, over all its element's atoms, and its marks are the means around their 10% and 90% points. Its count includes its share of the bonds, so a formally empty shell has one too.", "Energies are from the Fermi level, and states are counted down to −12 eV, or −17 for La 5d, Ga 4s and Ga 4p. A shell may have gaps between its marks, so its centre is a mean and needn't be a level. Weight in a distant band can pull a mark far out, and the centre too.", "Densities of states are of both spins, and are converged to about 5%, except beside narrow peaks and in dips. Those at the Fermi level are averaged over about 0.1 eV, so beside a steep edge they take in its tail.", "The rest of the states lies in shells that aren't named, such as most elements' outer s, or in no orbital, as between the atoms. Most metals' empty p shells aren't projected on, so their neighbours' counts and shares take in part of that weight.", "The d shell of La is wide enough to take in part of the neighbours' states, so its weight in the filled states and at the Fermi level can be too high.", "The f shell of La is empty in the free atom, so its count is mixed in from other states, and its weight in the filled states and at the Fermi level depends much on the projection.", "The remaining notes are on the crystal's structure and ground state.", "r²SCAN puts the magnetic metals Cr, Fe and Co too low in energy beside many of their compounds, so one that has been made can seem unstable, most of all where that element is among its competing phases."], "caution": "The crystal's structure or ground state is in some doubt; see the notes after the results.", "structure": {"cell": {"a": 7.154, "c": 4.468}, "sites": [["La", "3f", 0.3918, 0, 0], ["Co", "1a", 0, 0, 0], ["Ga", "2d", "1/3", "2/3", 0.5], ["Ga", "3g", 0.7751, 0, 0.5]], "relaxed_in": "r²SCAN", "starting_structure": "a guess, made by putting other elements into another crystal's structure, and relaxing or resizing it with learned potentials"}, "values": {"filled_shells": {"La 5d": {"electrons_per_atom": 2.2, "centre_eV": -2.08, "lower_mark_eV": -6.4, "upper_mark_eV": -0.3}, "La 4f": {"electrons_per_atom": 0.2, "centre_eV": -1.31, "lower_mark_eV": -4.1, "upper_mark_eV": -0.3}, "Co 3d": {"electrons_per_atom": 7.9, "centre_eV": -1.46, "lower_mark_eV": -2.3, "upper_mark_eV": -0.6}, "Ga 4s": {"electrons_per_atom": 1.1, "centre_eV": -6.08, "lower_mark_eV": -8.3, "upper_mark_eV": -3.0}, "Ga 4p": {"electrons_per_atom": 2.1, "centre_eV": -2.38, "lower_mark_eV": -7.9, "upper_mark_eV": -0.4}}, "states_at_the_fermi_level_per_eV_per_atom": 0.68, "mean_states_per_eV_per_atom_in_ranges_from_the_fermi_level": {"−1.5 to 0 eV": 0.93, "−0.3 to 0 eV": 0.61, "0 to 0.3 eV": 0.51, "0 to 1.5 eV": 0.49}, "shares_at_the_fermi_level_percent": {"Ga 4p": 39, "La 5d": 33, "Co 3d": 15, "La 4f": 4, "Ga 4s": 3, "the rest": 6}, "states_at_the_fermi_level_per_eV_per_atom_of_its_element": {"La 5d": 0.67, "La 4f": 0.075, "Co 3d": 0.94, "Ga 4s": 0.035, "Ga 4p": 0.47}}, "ground_state": {"method": "r²SCAN", "program": "our DFT code", "energy_above_hull_meV_per_atom": 144, "magnetic_order": "antiferromagnetic", "kind_of_order_is_decided_in_this_method": false}, "notes_on_the_results": {"notes": ["Within 1.5 eV of the Fermi level the density of states, per eV and atom and averaged over about 0.1 eV, is highest (1.21) at −1.05 eV. It stays above half of that from −2.43 to −0.23 eV, which reaches beyond those 1.5 eV. Within 1.5 eV of the Fermi level it is lowest (0.38) at +0.30 eV.", "The remaining notes are on the crystal's structure and ground state.", "The magnetic order is undecided, since the lowest states are too close to rank with confidence. Only some starts reach its moments, and DFT often gives such a metal moments that the real one lacks, so this one's may not be real."]}, "run_times": {"this_property": ["Our DFT code, r²SCAN single point with density of states (18 atoms, 144 k-points, 968-point k-mesh for the density of states, spin-polarised): 1.8 min on 16 vCPUs (AMD EPYC)."]}}